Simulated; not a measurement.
{"formula": "NaUPd6", "space_group": "P4/mmm", "property": "electric field gradients and quadrupole couplings", "method": {"name": "r²SCAN", "program": "our DFT code", "known_error": "In our tests on 74 crystals, none a known magnet or with a U, 83 quadrupole couplings lay typically 10% from the measured ones, but small ones can be far off, and in four salts with nearly degenerate d orbitals Fe's Mössbauer splittings were mostly 1.6 to 3 times too large."}, "notes": ["The gradients are for atoms at rest. Vzz is the tensor's principal value of largest size. A coupling is the size of eQVzz/h, for the isotope's tabulated quadrupole moment Q (Stone, IAEA, INDC(NDS)-0833, 2021). A site's number counts its element's sites in the structure's order.", "Spin–orbit coupling is left out, which can move the gradients at and beside U. In our tests it moved some heavy elements' by next to nothing, and Bi's in Bi₂Se₃ by over half.", "The remaining notes are on the crystal's structure and ground state.", "A partly filled 5f shell has several states in r²SCAN, and a calculation can end in one that is up to 0.1 eV per atom above the lowest, with another gap and another ranking of the magnetic orders. In our tests, r²SCAN's volumes for metals with moments on uranium ran from 4% too small to 7% too large.", "DFT can miss strong correlation in the 5f bands of uranium, so the real states at the Fermi level may be quite different.", "r²SCAN can give a metal moments that are too large, or that the real one lacks, and can choose the wrong order."], "caution": "Some of these results are doubtful; see the notes after them.", "structure": {"cell": {"a": 4.113, "c": 7.902}, "sites": [["Na", "1a", 0, 0, 0], ["U", "1b", 0, 0, 0.5], ["Pd", "1c", 0.5, 0.5, 0], ["Pd", "1d", 0.5, 0.5, 0.5], ["Pd", "4i", 0, 0.5, 0.2524]], "relaxed_in": "r²SCAN", "starting_structure": "a calculated one from the Alexandria database"}, "values": {"sites": {"Na": {"Vzz_1e21_V_per_m2": 0.16, "asymmetry": 0.06, "Vzz_axis": "along c", "isotope": "23Na", "quadrupole_coupling_size_MHz": 0.41, "highest_NQR_line_MHz": 0.205}, "U": {"Vzz_1e21_V_per_m2": null}, "Pd1": {"Vzz_1e21_V_per_m2": -6.37, "asymmetry": 0.03, "isotope": "105Pd", "quadrupole_coupling_size_MHz": 102, "highest_NQR_line_MHz": 30.5}, "Pd2": {"Vzz_1e21_V_per_m2": -12.9, "asymmetry": 0.11, "isotope": "105Pd", "quadrupole_coupling_size_MHz": 207, "highest_NQR_line_MHz": 61.8}, "Pd3": {"Vzz_1e21_V_per_m2": -12.4, "asymmetry": 0.19, "isotope": "105Pd", "quadrupole_coupling_size_MHz": 198, "highest_NQR_line_MHz": 58.9}}}, "ground_state": {"method": "r²SCAN", "program": "our DFT code", "energy_above_hull_meV_per_atom": 13, "magnetic_order": "ferromagnetic", "kind_of_order_is_decided_in_this_method": false}, "notes_on_the_results": {"notes": ["In 10²¹ V/m², Vzz comes out as +7.23 (asymmetry 0.62) at U. That isn't given as a value, since the f shell may be partly filled, and this calculation can't be relied on for which of its orbitals are filled.", "The gradient at Pd1, Pd2 and Pd3 is what is left of large parts that cancel. In our repeats of gradients over 0.3 × 10²¹ V/m² that passed our other checks, our DFT code's and VASP's sizes differed by over a quarter at 3 of 36 sites of Pd and 12 of 55 of Pt.", "At Pd1, Pd2 and Pd3, a coarser mesh of k-points may change the gradient by up to a quarter, or by 0.04 × 10²¹ V/m² where it is small.", "The gradients are those of the magnetic state, whose order, uneven filling of the orbitals or slight distortion can give a site a gradient or an asymmetry that the structure's symmetry forbids. Where it makes a site's atoms differ, the largest is given. Vzz runs from −12.4 to −12.0 at Pd3. An NQR line leaves out the hyperfine field of that order, which would split it.", "The remaining notes are on the crystal's structure and ground state.", "The ground state's moments on uranium are the spins alone, without the orbital moments that spin–orbit coupling brings. The real moments on uranium, and their order, may be quite different, and in many such metals they vanish.", "The magnetic order is undecided, since the lowest states are too close to rank with confidence."]}, "run_times": {"this_property": ["Our DFT code, r²SCAN single point with electric field gradients, 2 runs (32 atoms, spin-polarised): 4.0 min (96 k-points) and 9.0 min (200 k-points) on 16 vCPUs (Intel Xeon)."]}}